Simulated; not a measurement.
{"formula": "C3H2CuN7", "space_group": "P2_1/c", "property": "band gap", "method": {"name": "HSE06, without phonons or spin–orbit coupling, but for the values that name the coupling", "program": "dft", "known_error": "In our tests on 80 compounds of Cu or Ag, HSE06 missed the measured gap by 0.35 eV on average, and was usually too narrow."}, "notes": ["Coordinates of k are in the reciprocal axes of the conventional cell."], "values": {"band_gap_eV": 3.64, "gap_type": "direct", "valence_top_at": "zone-boundary point k = (0.5, 0, 0)", "conduction_bottom_at": "zone-boundary point k = (0.5, 0, 0)", "least_direct_gap_eV": 3.64, "band_gap_with_spin_orbit_eV": 3.62}, "structure": {"cell": {"a": 8.326, "b": 9.816, "c": 6.521, "beta": 106.11}, "sites": [["Cu", "4e", 0.0905, 0.1679, 0.0682], ["C", "4e", 0.2016, 0.5002, 0.9769], ["C", "4e", 0.3241, 0.094, 0.6015], ["C", "4e", 0.4454, 0.6639, 0.6997], ["N", "4e", 0.0248, 0.5995, 0.723], ["N", "4e", 0.0581, 0.6789, 0.8938], ["N", "4e", 0.1144, 0.0154, 0.2717], ["N", "4e", 0.1701, 0.6196, 0.0547], ["N", "4e", 0.3066, 0.2289, 0.6039], ["N", "4e", 0.4567, 0.2287, 0.2294], ["N", "4e", 0.4745, 0.05, 0.7239], ["H", "4e", 0.3196, 0.6717, 0.5968], ["H", "4e", 0.4817, 0.1239, 0.2507]], "relaxed_in": "r²SCAN+rVV10", "starting_structure": "a measured one from the Crystallography Open Database"}, "ground_state": {"method": "r²SCAN+rVV10", "program": "dft", "energy_above_hull_meV_per_atom": 245, "band_gap_eV": 2.31, "magnetic_order": "none"}, "notes_on_the_results": {"notes": ["The valence bands are as high at the zone-boundary point k = (0, 0.5, 0), to within 0.01 eV.", "The gap with spin–orbit coupling is HSE06's, less the 0.02 eV that the coupling takes from the gap in r²SCAN on this structure.", "The remaining notes are on the crystal's structure and ground state.", "Its volume ends 6% smaller than in the measured structure from which it began. The calculation leaves out thermal and zero-point expansion."]}, "run_times": {"this_property": ["HSE06 single point with band energies (52 atoms, 24 k-points, bands at 5 k-points): 42 s on 32 vCPUs (AMD EPYC).", "r²SCAN single point, 2 runs (52 atoms): 10 s (20 k-points) and 21 s (80 k-points) on 16 vCPUs (AMD EPYC).", "r²SCAN single point with band energies, 3 runs (52 atoms, 20 k-points): from 17 s (bands at 33 k-points) to 38 s (bands at 70 k-points) on 16 vCPUs (AMD EPYC), summing to 81 s.", "r²SCAN+SOC single point with band energies (52 atoms, 20 k-points, with a search for the band edges over many further k-points): 27 s on 16 vCPUs (AMD EPYC).", "Together these used 59 vCPU-minutes.", "Of these, the runs added for a study of the band edges with spin–orbit coupling (methods run: r²SCAN, r²SCAN+SOC) used 37 vCPU-minutes.", "A calculation may also rest on runs that weren't added for it."]}}